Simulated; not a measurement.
{"material": "amorphous Si₁O₁.₇₁N₀.₁₉ on GaN", "family": "amorphous insulators on GaN and silicon carbide", "design": {"channel": "GaN", "host": "Si", "guest": "Si", "share": 0.1, "nitrogen": 0.1}, "what": "one periodic stack of amorphous Si₁O₁.₇₁N₀.₁₉ and GaN(0001), with two interfaces", "formula": "Ga120H18N130O80Si43", "method": "Quenched from the melt with the learned potential PET-MAD, and partly relaxed in r²SCAN with the channel's inner planes held. The barriers use this stack's line-up, HSE06 edges for the channel, and dielectric-dependent PBE0 edges for the vibrating glass. The channel is two mirrored halves, whose backs are capped with hydrogen and face each other across a gap.", "check_against_measurements": {"summary": "Barriers for holes were compared with 18 photoemission values from three groups, mostly of simple oxides on GaN. A change of insulator within one group's values was 0.63 eV off, against 1.03 eV for predicting no change, but among the metal oxides alone it was hardly better than predicting no change. Barriers for electrons failed the same check (1.6 eV off, no better than no change), and oxynitrides, the interface's own dipole and the other properties are unchecked.", "properties": {"barrier for holes": {"bar": "missed, with an error in a change of 0.63 eV, where 0.5 was allowed and predicting no change gives 1.03", "least_change_taken_as_resolved": "0.65 eV"}}, "failed": {"barrier for electrons": "an error in a change of 1.63 eV, against a bar of 0.50 and 1.60 for predicting no change"}}, "known_limit": "Against 12 measured cases on GaN and SiC, ten of this method's conduction edges were within about 0.8 eV, as often high as low. MgO's was about 3 eV too low, and that of an oxide of Al and Ti 1.5 eV too high. So a change in the barrier for electrons between insulators was no better than predicting none.", "caveats": ["By our own rule, a cell is partly crystallised if its cations' strongest Bragg peak is over half a perfect crystal's. Glassy ones have 0.15 to 0.4 of it, and some lie between.", "The hybrid's gaps of these glasses can miss those of real films by about 2 eV either way. Silica's is 9.9 eV against a measured 8.9 (Afanas'ev and Stesmans, 2000), and MgO's barriers on GaN are 2.3 eV for holes and 0.1 for electrons, against a measured 1.2 and 2.8 (Supardan and colleagues, 2019)."], "against_photoemission": "This very pair wasn't compared. In the check's SiO₂ on GaN, the barrier for holes is within 0.1 eV of the median of 2 series of measurements (whose values span 1.2 eV). Nitrogen moves the valence edge, and this design may miss by another amount.", "quench_ps": 13.8, "partly_crystallised": false, "strongest_bragg_peak_of_the_cations": 0.197, "barriers_ev": {"electrons": 3.508, "holes": 1.884}, "r2scan_gap_at_one_k_point_ev": 0.555, "largest_force_left_ev_angstrom": 0.025, "structure_from_learned_potential": {"lattice_angstrom": [[9.567, 5.524, 0.0], [-9.567, 5.524, 0.0], [0.0, 0.0, 45.712]], "sites_fractional": [["Ga", 0.0054, 0.5003, 0.6159], ["Ga", 0.168, 0.834, 0.6139], ["Ga", 0.9943, 0.9941, 0.6135], ["Ga", 0.165, 0.3331, 0.6176], ["Ga", 0.3272, 0.6662, 0.6153], ["Ga", 0.3289, 0.1636, 0.6104], ["Ga", 0.4949, 0.504, 0.6165], ["Ga", 0.6677, 0.8314, 0.6138], ["Ga", 0.5039, 0.9981, 0.6137], ["Ga", 0.6692, 0.3324, 0.6121], ["Ga", 0.8235, 0.6478, 0.6157], ["Ga", 0.8356, 0.1653, 0.6111], ["N", 0.1664, 0.6671, 0.5987], ["N", 0.3369, 0.9997, 0.5984], ["N", 0.1595, 0.1612, 0.5994], ["N", 0.3296, 0.5, 0.6007], ["N", 0.4994, 0.8298, 0.6007], ["N", 0.5005, 0.3363, 0.6017], ["N", 0.6651, 0.6634, 0.6004], ["N", 0.83, 0.9974, 0.5989], ["N", 0.6677, 0.165, 0.5994], ["N", 0.8355, 0.4934, 0.5992], ["N", 0.9923, 0.8236, 0.6021], ["N", 0.9974, 0.3312, 0.5988], ["Ga", 0.1668, 0.6663, 0.5571], ["Ga", 0.3336, 0.999, 0.5564], ["Ga", 0.1648, 0.1668, 0.5571], ["Ga", 0.3324, 0.4998, 0.5581], ["Ga", 0.4992, 0.8319, 0.5576], ["Ga", 0.5004, 0.3351, 0.5574], ["Ga", 0.6664, 0.6659, 0.5577], ["Ga", 0.8328, 0.9994, 0.5565], ["Ga", 0.6667, 0.1663, 0.5565], ["Ga", 0.8352, 0.5, 0.557], ["Ga", 0.9988, 0.8314, 0.5581], ["Ga", 0.0006, 0.3343, 0.5569], ["N", 0.0, 0.5, 0.543], ["N", 0.1667, 0.8333, 0.543], ["N", 0.0, 0.0, 0.543], ["N", 0.1667, 0.3333, 0.543], ["N", 0.3333, 0.6667, 0.543], ["N", 0.3333, 0.1667, 0.543], ["N", 0.5, 0.5, 0.543], ["N", 0.6667, 0.8333, 0.543], ["N", 0.5, 0.0, 0.543], ["N", 0.6667, 0.3333, 0.543], ["N", 0.8333, 0.6667, 0.543], ["N", 0.8333, 0.1667, 0.543], ["Ga", 0.0, 0.5, 0.5002], ["Ga", 0.1667, 0.8333, 0.5002], ["Ga", 0.0, 0.0, 0.5002], ["Ga", 0.1667, 0.3333, 0.5002], ["Ga", 0.3333, 0.6667, 0.5002], ["Ga", 0.3333, 0.1667, 0.5002], ["Ga", 0.5, 0.5, 0.5002], ["Ga", 0.6667, 0.8333, 0.5002], ["Ga", 0.5, 0.0, 0.5002], ["Ga", 0.6667, 0.3333, 0.5002], ["Ga", 0.8333, 0.6667, 0.5002], ["Ga", 0.8333, 0.1667, 0.5002], ["N", 0.1667, 0.6667, 0.4861], ["N", 0.3333, 1.0, 0.4861], ["N", 0.1667, 0.1667, 0.4861], ["N", 0.3333, 0.5, 0.4861], ["N", 0.5, 0.8333, 0.4861], ["N", 0.5, 0.3333, 0.4861], ["N", 0.6667, 0.6667, 0.4861], ["N", 0.8333, 1.0, 0.4861], ["N", 0.6667, 0.1667, 0.4861], ["N", 0.8333, 0.5, 0.4861], ["N", 0.0, 0.8333, 0.4861], ["N", 1.0, 0.3333, 0.4861], ["Ga", 0.1667, 0.6667, 0.4433], ["Ga", 0.3333, 1.0, 0.4433], ["Ga", 0.1667, 0.1667, 0.4433], ["Ga", 0.3333, 0.5, 0.4433], ["Ga", 0.5, 0.8333, 0.4433], ["Ga", 0.5, 0.3333, 0.4433], ["Ga", 0.6667, 0.6667, 0.4433], ["Ga", 0.8333, 1.0, 0.4433], ["Ga", 0.6667, 0.1667, 0.4433], ["Ga", 0.8333, 0.5, 0.4433], ["Ga", 0.0, 0.8333, 0.4433], ["Ga", 1.0, 0.3333, 0.4433], ["N", 0.0, 0.5, 0.4293], ["N", 0.1667, 0.8333, 0.4293], ["N", 0.0, 0.0, 0.4293], ["N", 0.1667, 0.3333, 0.4293], ["N", 0.3333, 0.6667, 0.4293], ["N", 0.3333, 0.1667, 0.4293], ["N", 0.5, 0.5, 0.4293], ["N", 0.6667, 0.8333, 0.4293], ["N", 0.5, 0.0, 0.4293], ["N", 0.6667, 0.3333, 0.4293], ["N", 0.8333, 0.6667, 0.4293], ["N", 0.8333, 0.1667, 0.4293], ["Ga", 0.0, 0.5, 0.3865], ["Ga", 0.1667, 0.8333, 0.3865], ["Ga", 0.0, 0.0, 0.3865], ["Ga", 0.1667, 0.3333, 0.3865], ["Ga", 0.3333, 0.6667, 0.3865], ["Ga", 0.3333, 0.1667, 0.3865], ["Ga", 0.5, 0.5, 0.3865], ["Ga", 0.6667, 0.8333, 0.3865], ["Ga", 0.5, 0.0, 0.3865], ["Ga", 0.6667, 0.3333, 0.3865], ["Ga", 0.8333, 0.6667, 0.3865], ["Ga", 0.8333, 0.1667, 0.3865], ["N", 0.1667, 0.6667, 0.3725], ["N", 0.3333, 1.0, 0.3725], ["N", 0.1667, 0.1667, 0.3725], ["N", 0.3333, 0.5, 0.3725], ["N", 0.5, 0.8333, 0.3725], ["N", 0.5, 0.3333, 0.3725], ["N", 0.6667, 0.6667, 0.3725], ["N", 0.8333, 1.0, 0.3725], ["N", 0.6667, 0.1667, 0.3725], ["N", 0.8333, 0.5, 0.3725], ["N", 0.0, 0.8333, 0.3725], ["N", 1.0, 0.3333, 0.3725], ["H", 0.3333, 1.0, 0.3502], ["H", 0.1667, 0.1667, 0.3502], ["H", 0.3333, 0.5, 0.3502], ["H", 0.5, 0.8333, 0.3502], ["H", 0.6667, 0.6667, 0.3502], ["H", 0.6667, 0.1667, 0.3502], ["H", 0.8333, 0.5, 0.3502], ["H", 0.0, 0.8333, 0.3502], ["H", 1.0, 0.3333, 0.3502], ["Ga", 0.9965, 0.5055, 0.0019], ["Ga", 0.1719, 0.8391, 0.9984], ["Ga", 0.9987, 0.0066, 0.0012], ["Ga", 0.1686, 0.3344, 0.0071], ["Ga", 0.3393, 0.669, 0.9983], ["Ga", 0.3331, 0.1681, 0.0002], ["Ga", 0.5043, 0.5013, 0.9996], ["Ga", 0.6678, 0.8438, 0.0012], ["Ga", 0.5063, 0.009, 0.9973], ["Ga", 0.6649, 0.3352, 0.0019], ["Ga", 0.8325, 0.6711, 0.0034], ["Ga", 0.8325, 0.1682, 0.0005], ["N", 0.1716, 0.6707, 0.0126], ["N", 0.3373, 0.0037, 0.0132], ["N", 0.1669, 0.1676, 0.0155], ["N", 0.3376, 0.5014, 0.0139], ["N", 0.4978, 0.8387, 0.0133], ["N", 0.4988, 0.3338, 0.0148], ["N", 0.6669, 0.6737, 0.0139], ["N", 0.8353, 0.0076, 0.0166], ["N", 0.6674, 0.171, 0.0152], ["N", 0.8271, 0.5024, 0.016], ["N", 0.0024, 0.8367, 0.0128], ["N", 0.0028, 0.3397, 0.0138], ["Ga", 0.1687, 0.6684, 0.0561], ["Ga", 0.3351, 0.0007, 0.056], ["Ga", 0.167, 0.1654, 0.058], ["Ga", 0.3357, 0.502, 0.0573], ["Ga", 0.4997, 0.8351, 0.0561], ["Ga", 0.4997, 0.333, 0.057], ["Ga", 0.6664, 0.6679, 0.057], ["Ga", 0.8334, 0.0011, 0.0578], ["Ga", 0.6658, 0.1662, 0.057], ["Ga", 0.8317, 0.4995, 0.0582], ["Ga", 0.0013, 0.8342, 0.0567], ["Ga", 0.9986, 0.3333, 0.0575], ["N", 0.0, 0.5, 0.0708], ["N", 0.1667, 0.8333, 0.0708], ["N", 0.0, 0.0, 0.0708], ["N", 0.1667, 0.3333, 0.0708], ["N", 0.3333, 0.6667, 0.0708], ["N", 0.3333, 0.1667, 0.0708], ["N", 0.5, 0.5, 0.0708], ["N", 0.6667, 0.8333, 0.0708], ["N", 0.5, 0.0, 0.0708], ["N", 0.6667, 0.3333, 0.0708], ["N", 0.8333, 0.6667, 0.0708], ["N", 0.8333, 0.1667, 0.0708], ["Ga", 0.0, 0.5, 0.1136], ["Ga", 0.1667, 0.8333, 0.1136], ["Ga", 0.0, 0.0, 0.1136], ["Ga", 0.1667, 0.3333, 0.1136], ["Ga", 0.3333, 0.6667, 0.1136], ["Ga", 0.3333, 0.1667, 0.1136], ["Ga", 0.5, 0.5, 0.1136], ["Ga", 0.6667, 0.8333, 0.1136], ["Ga", 0.5, 0.0, 0.1136], ["Ga", 0.6667, 0.3333, 0.1136], ["Ga", 0.8333, 0.6667, 0.1136], ["Ga", 0.8333, 0.1667, 0.1136], ["N", 0.1667, 0.6667, 0.1276], ["N", 0.3333, 1.0, 0.1276], ["N", 0.1667, 0.1667, 0.1276], ["N", 0.3333, 0.5, 0.1276], ["N", 0.5, 0.8333, 0.1276], ["N", 0.5, 0.3333, 0.1276], ["N", 0.6667, 0.6667, 0.1276], ["N", 0.8333, 1.0, 0.1276], ["N", 0.6667, 0.1667, 0.1276], ["N", 0.8333, 0.5, 0.1276], ["N", 0.0, 0.8333, 0.1276], ["N", 1.0, 0.3333, 0.1276], ["Ga", 0.1667, 0.6667, 0.1704], ["Ga", 0.3333, 1.0, 0.1704], ["Ga", 0.1667, 0.1667, 0.1704], ["Ga", 0.3333, 0.5, 0.1704], ["Ga", 0.5, 0.8333, 0.1704], ["Ga", 0.5, 0.3333, 0.1704], ["Ga", 0.6667, 0.6667, 0.1704], ["Ga", 0.8333, 1.0, 0.1704], ["Ga", 0.6667, 0.1667, 0.1704], ["Ga", 0.8333, 0.5, 0.1704], ["Ga", 0.0, 0.8333, 0.1704], ["Ga", 1.0, 0.3333, 0.1704], ["N", 0.0, 0.5, 0.1844], ["N", 0.1667, 0.8333, 0.1844], ["N", 0.0, 0.0, 0.1844], ["N", 0.1667, 0.3333, 0.1844], ["N", 0.3333, 0.6667, 0.1844], ["N", 0.3333, 0.1667, 0.1844], ["N", 0.5, 0.5, 0.1844], ["N", 0.6667, 0.8333, 0.1844], ["N", 0.5, 0.0, 0.1844], ["N", 0.6667, 0.3333, 0.1844], ["N", 0.8333, 0.6667, 0.1844], ["N", 0.8333, 0.1667, 0.1844], ["Ga", 0.0, 0.5, 0.2273], ["Ga", 0.1667, 0.8333, 0.2273], ["Ga", 0.0, 0.0, 0.2273], ["Ga", 0.1667, 0.3333, 0.2273], ["Ga", 0.3333, 0.6667, 0.2273], ["Ga", 0.3333, 0.1667, 0.2273], ["Ga", 0.5, 0.5, 0.2273], ["Ga", 0.6667, 0.8333, 0.2273], ["Ga", 0.5, 0.0, 0.2273], ["Ga", 0.6667, 0.3333, 0.2273], ["Ga", 0.8333, 0.6667, 0.2273], ["Ga", 0.8333, 0.1667, 0.2273], ["N", 0.1667, 0.6667, 0.2413], ["N", 0.3333, 1.0, 0.2413], ["N", 0.1667, 0.1667, 0.2413], ["N", 0.3333, 0.5, 0.2413], ["N", 0.5, 0.8333, 0.2413], ["N", 0.5, 0.3333, 0.2413], ["N", 0.6667, 0.6667, 0.2413], ["N", 0.8333, 1.0, 0.2413], ["N", 0.6667, 0.1667, 0.2413], ["N", 0.8333, 0.5, 0.2413], ["N", 0.0, 0.8333, 0.2413], ["N", 1.0, 0.3333, 0.2413], ["H", 0.3333, 1.0, 0.2636], ["H", 0.1667, 0.1667, 0.2636], ["H", 0.3333, 0.5, 0.2636], ["H", 0.5, 0.8333, 0.2636], ["H", 0.6667, 0.6667, 0.2636], ["H", 0.6667, 0.1667, 0.2636], ["H", 0.8333, 0.5, 0.2636], ["H", 0.0, 0.8333, 0.2636], ["H", 1.0, 0.3333, 0.2636], ["O", 0.2046, 0.2443, 0.9166], ["O", 0.3739, 0.467, 0.7682], ["O", 0.8409, 0.8128, 0.7986], ["O", 0.246, 0.168, 0.6995], ["Si", 0.5357, 0.5271, 0.7755], ["O", 0.8061, 0.1311, 0.6575], ["Si", 0.856, 0.6819, 0.8161], ["O", 0.6716, 0.7486, 0.8587], ["O", 0.7193, 0.33, 0.8166], ["O", 0.6586, 0.943, 0.8811], ["Si", 0.9894, 0.9626, 0.7843], ["O", 0.3226, 0.6672, 0.7795], ["Si", 0.3637, 0.9956, 0.6659], ["O", 0.0343, 0.1954, 0.6897], ["O", 0.6613, 0.3312, 0.9584], ["O", 0.7334, 0.5391, 0.9197], ["O", 0.6947, 0.8437, 0.6541], ["O", 0.8521, 0.7898, 0.8906], ["Si", 0.021, 0.5928, 0.9354], ["Si", 0.0736, 0.738, 0.7276], ["O", 0.0013, 0.73, 0.9254], ["O", 0.452, 0.9829, 0.8759], ["O", 0.4953, 0.356, 0.6781], ["O", 0.7008, 0.1933, 0.7049], ["O", 0.6966, 0.9091, 0.9642], ["Si", 0.2537, 0.4984, 0.7788], ["O", 0.8279, 0.2236, 0.9633], ["O", 0.5461, 0.0624, 0.9581], ["Si", 0.3192, 0.6431, 0.9288], ["O", 0.7333, 0.5628, 0.8364], ["Si", 0.437, 0.0968, 0.7669], ["O", 0.3147, 0.1968, 0.9623], ["Si", 0.1007, 0.3594, 0.6834], ["O", 0.72, 0.68, 0.6955], ["O", 0.8711, 0.207, 0.8248], ["Si", 0.3672, 0.1712, 0.8291], ["O", 0.3772, 0.9269, 0.7649], ["O", 0.5904, 0.2043, 0.7537], ["O", 0.4263, 0.7662, 0.9077], ["O", 0.98, 0.0362, 0.9631], ["O", 0.1401, 0.6884, 0.7021], ["Si", 0.4939, 0.8614, 0.8783], ["O", 0.9839, 0.473, 0.8067], ["O", 0.9719, 0.0039, 0.6527], ["O", 0.1372, 0.9049, 0.7257], ["O", 0.2793, 0.2492, 0.8232], ["O", 0.344, 0.1267, 0.6514], ["Si", 0.3697, 0.5956, 0.6771], ["O", 0.9001, 0.1716, 0.7438], ["Si", 0.3161, 0.2002, 0.9274], ["Si", 0.7117, 0.3081, 0.7303], ["Si", 0.3032, 0.9752, 0.8795], ["N", 0.5232, 0.0234, 0.656], ["O", 0.9682, 0.9811, 0.7507], ["Si", 0.5303, 0.6775, 0.8406], ["O", 0.5066, 0.2871, 0.8472], ["O", 0.7093, 0.939, 0.8162], ["Si", 0.8637, 0.0601, 0.8269], ["N", 0.256, 0.0146, 0.847], ["Si", 0.837, 0.0041, 0.7383], ["O", 0.5624, 0.503, 0.9625], ["O", 0.2002, 0.818, 0.8929], ["Si", 0.6224, 0.7198, 0.6772], ["O", 0.2493, 0.4941, 0.9125], ["Si", 0.9023, 0.0626, 0.6745], ["Si", 0.1772, 0.8763, 0.925], ["Si", 0.279, 0.3852, 0.836], ["O", 0.4345, 0.5106, 0.8454], ["O", 0.3812, 0.6448, 0.9607], ["Si", 0.6027, 0.4237, 0.9389], ["N", 0.2899, 0.6581, 0.6566], ["Si", 0.6278, 0.4012, 0.825], ["O", 0.948, 0.4796, 0.9113], ["Si", 0.6748, 0.1528, 0.6702], ["Si", 0.8668, 0.348, 0.8272], ["Si", 0.8389, 0.7058, 0.9192], ["Si", 0.9545, 0.5337, 0.7755], ["Si", 0.6882, 0.1955, 0.9464], ["O", 0.2344, 0.8028, 0.8122], ["N", 0.6559, 0.5979, 0.7522], ["O", 0.2805, 0.3164, 0.6476], ["O", 0.7286, 0.2285, 0.9119], ["Si", 0.8796, 0.3287, 0.8958], ["O", 0.215, 0.444, 0.8123], ["O", 0.7182, 0.5417, 0.6492], ["N", 0.1033, 0.6813, 0.7611], ["N", 0.2149, 0.8568, 0.6545], ["O", 0.1205, 0.9462, 0.7935], ["O", 0.9098, 0.6797, 0.7282], ["Si", 0.6901, 0.8359, 0.7888], ["O", 0.264, 0.4539, 0.6947], ["O", 0.4934, 0.5844, 0.6561], ["O", 0.4962, 0.7095, 0.6981], ["O", 0.9855, 0.0792, 0.8043], ["O", 0.8359, 0.9739, 0.9136], ["O", 0.1873, 0.6662, 0.9369], ["O", 0.8726, 0.3709, 0.8624], ["O", 0.9979, 0.7683, 0.8351], ["O", 0.0801, 0.3813, 0.6496], ["O", 0.8955, 0.0107, 0.8577], ["O", 0.0114, 0.3961, 0.7064], ["Si", 0.263, 0.7741, 0.7782], ["O", 0.1831, 0.3393, 0.8646], ["Si", 0.7806, 0.8935, 0.8805], ["O", 0.9538, 0.5536, 0.9669], ["Si", 0.3345, 0.2493, 0.6708], ["N", 0.7096, 0.4375, 0.7098], ["O", 0.8156, 0.9729, 0.7031], ["O", 0.5678, 0.6792, 0.803], ["O", 0.197, 0.8871, 0.9597], ["O", 0.4429, 0.7543, 0.8499], ["Si", 0.1533, 0.8818, 0.8228], ["Si", 0.1588, 0.6913, 0.6664], ["Si", 0.8335, 0.9331, 0.9467], ["O", 0.5436, 0.4187, 0.7982], ["O", 0.117, 0.4145, 0.7592], ["O", 0.9899, 0.2768, 0.9024], ["O", 0.477, 0.3171, 0.918], ["O", 0.8624, 0.599, 0.7882], ["N", 0.2713, 0.0436, 0.9112], ["N", 0.8648, 0.3933, 0.752], ["Si", 0.7427, 0.6004, 0.7233], ["O", 0.8189, 0.7726, 0.9493], ["O", 0.6921, 0.3033, 0.6559], ["Si", 0.2654, 0.0564, 0.7187], ["O", 0.3769, 0.0287, 0.7008], ["Si", 0.9763, 0.3377, 0.7396], ["N", 0.6962, 0.9004, 0.7574], ["Si", 0.6621, 0.4215, 0.6737], ["Si", 0.1565, 0.3383, 0.899], ["O", 0.4257, 0.1279, 0.8011], ["O", 0.3308, 0.1317, 0.7495], ["O", 0.0092, 0.5886, 0.6511]]}, "structure_after_r2scan": {"lattice_angstrom": [[9.567, 5.524, 0.0], [-9.567, 5.524, 0.0], [0.0, 0.0, 45.712]], "sites_fractional": [["Ga", 0.0058, 0.5014, 0.615], ["Ga", 0.1698, 0.8346, 0.6136], ["Ga", 0.9945, 0.9942, 0.6132], ["Ga", 0.1668, 0.3329, 0.6174], ["Ga", 0.3279, 0.6655, 0.615], ["Ga", 0.3294, 0.1643, 0.6106], ["Ga", 0.4951, 0.5021, 0.6163], ["Ga", 0.6678, 0.8308, 0.6136], ["Ga", 0.5049, 0.999, 0.6135], ["Ga", 0.6707, 0.3336, 0.6122], ["Ga", 0.8241, 0.6482, 0.6152], ["Ga", 0.8372, 0.166, 0.6113], ["N", 0.1679, 0.6679, 0.5984], ["N", 0.3379, 0.0006, 0.5983], ["N", 0.16, 0.161, 0.5993], ["N", 0.3306, 0.4998, 0.6005], ["N", 0.5, 0.8301, 0.6006], ["N", 0.5015, 0.3356, 0.6014], ["N", 0.6652, 0.663, 0.6002], ["N", 0.8302, 0.9976, 0.5988], ["N", 0.6694, 0.1661, 0.5994], ["N", 0.8362, 0.494, 0.5988], ["N", 0.9935, 0.824, 0.602], ["N", 0.9985, 0.3322, 0.5987], ["Ga", 0.167, 0.6665, 0.5569], ["Ga", 0.3338, 0.9993, 0.5565], ["Ga", 0.1649, 0.1668, 0.5571], ["Ga", 0.3324, 0.4998, 0.5581], ["Ga", 0.4992, 0.832, 0.5576], ["Ga", 0.5006, 0.335, 0.5575], ["Ga", 0.6664, 0.6658, 0.5576], ["Ga", 0.8328, 0.9995, 0.5565], ["Ga", 0.667, 0.1665, 0.5566], ["Ga", 0.835, 0.4999, 0.5568], ["Ga", 0.9989, 0.8314, 0.5581], ["Ga", 0.0006, 0.3342, 0.5569], ["N", 0.0, 0.5, 0.543], ["N", 0.1667, 0.8333, 0.543], ["N", 0.0, 0.0, 0.543], ["N", 0.1667, 0.3333, 0.543], ["N", 0.3333, 0.6667, 0.543], ["N", 0.3333, 0.1667, 0.543], ["N", 0.5, 0.5, 0.543], ["N", 0.6667, 0.8333, 0.543], ["N", 0.5, 0.0, 0.543], ["N", 0.6667, 0.3333, 0.543], ["N", 0.8333, 0.6667, 0.543], ["N", 0.8333, 0.1667, 0.543], ["Ga", 0.0, 0.5, 0.5002], ["Ga", 0.1667, 0.8333, 0.5002], ["Ga", 0.0, 0.0, 0.5002], ["Ga", 0.1667, 0.3333, 0.5002], ["Ga", 0.3333, 0.6667, 0.5002], ["Ga", 0.3333, 0.1667, 0.5002], ["Ga", 0.5, 0.5, 0.5002], ["Ga", 0.6667, 0.8333, 0.5002], ["Ga", 0.5, 0.0, 0.5002], ["Ga", 0.6667, 0.3333, 0.5002], ["Ga", 0.8333, 0.6667, 0.5002], ["Ga", 0.8333, 0.1667, 0.5002], ["N", 0.1667, 0.6667, 0.4861], ["N", 0.3333, 1.0, 0.4861], ["N", 0.1667, 0.1667, 0.4861], ["N", 0.3333, 0.5, 0.4861], ["N", 0.5, 0.8333, 0.4861], ["N", 0.5, 0.3333, 0.4861], ["N", 0.6667, 0.6667, 0.4861], ["N", 0.8333, 1.0, 0.4861], ["N", 0.6667, 0.1667, 0.4861], ["N", 0.8333, 0.5, 0.4861], ["N", 0.0, 0.8333, 0.4861], ["N", 1.0, 0.3333, 0.4861], ["Ga", 0.1667, 0.6667, 0.4433], ["Ga", 0.3333, 1.0, 0.4433], ["Ga", 0.1667, 0.1667, 0.4433], ["Ga", 0.3333, 0.5, 0.4433], ["Ga", 0.5, 0.8333, 0.4433], ["Ga", 0.5, 0.3333, 0.4433], ["Ga", 0.6667, 0.6667, 0.4433], ["Ga", 0.8333, 1.0, 0.4433], ["Ga", 0.6667, 0.1667, 0.4433], ["Ga", 0.8333, 0.5, 0.4433], ["Ga", 0.0, 0.8333, 0.4433], ["Ga", 1.0, 0.3333, 0.4433], ["N", 0.0, 0.5, 0.4293], ["N", 0.1667, 0.8333, 0.4293], ["N", 0.0, 0.0, 0.4293], ["N", 0.1667, 0.3333, 0.4293], ["N", 0.3333, 0.6667, 0.4293], ["N", 0.3333, 0.1667, 0.4293], ["N", 0.5, 0.5, 0.4293], ["N", 0.6667, 0.8333, 0.4293], ["N", 0.5, 0.0, 0.4293], ["N", 0.6667, 0.3333, 0.4293], ["N", 0.8333, 0.6667, 0.4293], ["N", 0.8333, 0.1667, 0.4293], ["Ga", 0.0, 0.5, 0.3865], ["Ga", 0.1667, 0.8333, 0.3865], ["Ga", 0.0, 0.0, 0.3865], ["Ga", 0.1667, 0.3333, 0.3865], ["Ga", 0.3333, 0.6667, 0.3865], ["Ga", 0.3333, 0.1667, 0.3865], ["Ga", 0.5, 0.5, 0.3865], ["Ga", 0.6667, 0.8333, 0.3865], ["Ga", 0.5, 0.0, 0.3865], ["Ga", 0.6667, 0.3333, 0.3865], ["Ga", 0.8333, 0.6667, 0.3865], ["Ga", 0.8333, 0.1667, 0.3865], ["N", 0.1667, 0.6667, 0.3725], ["N", 0.3333, 1.0, 0.3725], ["N", 0.1667, 0.1667, 0.3725], ["N", 0.3333, 0.5, 0.3725], ["N", 0.5, 0.8333, 0.3725], ["N", 0.5, 0.3333, 0.3725], ["N", 0.6667, 0.6667, 0.3725], ["N", 0.8333, 1.0, 0.3725], ["N", 0.6667, 0.1667, 0.3725], ["N", 0.8333, 0.5, 0.3725], ["N", 0.0, 0.8333, 0.3725], ["N", 1.0, 0.3333, 0.3725], ["H", 0.3333, 1.0, 0.3502], ["H", 0.1667, 0.1667, 0.3502], ["H", 0.3333, 0.5, 0.3502], ["H", 0.5, 0.8333, 0.3502], ["H", 0.6667, 0.6667, 0.3502], ["H", 0.6667, 0.1667, 0.3502], ["H", 0.8333, 0.5, 0.3502], ["H", 0.0, 0.8333, 0.3502], ["H", 1.0, 0.3333, 0.3502], ["Ga", 0.9959, 0.5068, 0.002], ["Ga", 0.1716, 0.8385, 0.9979], ["Ga", 0.9991, 0.0061, 0.001], ["Ga", 0.1687, 0.3347, 0.0067], ["Ga", 0.3393, 0.6685, 0.9983], ["Ga", 0.3326, 0.1682, 0.9998], ["Ga", 0.5048, 0.5014, 0.9992], ["Ga", 0.6681, 0.8434, 0.0001], ["Ga", 0.5057, 0.0083, 0.997], ["Ga", 0.6647, 0.3345, 0.0014], ["Ga", 0.8335, 0.6712, 0.0013], ["Ga", 0.8328, 0.169, 0.0001], ["N", 0.1719, 0.6708, 0.0127], ["N", 0.337, 0.0035, 0.0129], ["N", 0.1671, 0.1679, 0.0154], ["N", 0.3382, 0.5012, 0.0139], ["N", 0.4989, 0.8388, 0.013], ["N", 0.4989, 0.3334, 0.0145], ["N", 0.668, 0.6737, 0.0134], ["N", 0.835, 0.0076, 0.0161], ["N", 0.6673, 0.1709, 0.0149], ["N", 0.8261, 0.5022, 0.0158], ["N", 0.0026, 0.8362, 0.0127], ["N", 0.0028, 0.3404, 0.0136], ["Ga", 0.1688, 0.6685, 0.056], ["Ga", 0.335, 0.0006, 0.0558], ["Ga", 0.1669, 0.1654, 0.0579], ["Ga", 0.3358, 0.5019, 0.0572], ["Ga", 0.5001, 0.8352, 0.0559], ["Ga", 0.4998, 0.333, 0.0568], ["Ga", 0.6669, 0.6681, 0.0565], ["Ga", 0.8331, 0.0009, 0.0574], ["Ga", 0.6658, 0.1663, 0.0569], ["Ga", 0.8312, 0.4998, 0.0579], ["Ga", 0.0009, 0.8336, 0.0564], ["Ga", 0.9985, 0.3334, 0.0574], ["N", 0.0, 0.5, 0.0708], ["N", 0.1667, 0.8333, 0.0708], ["N", 0.0, 0.0, 0.0708], ["N", 0.1667, 0.3333, 0.0708], ["N", 0.3333, 0.6667, 0.0708], ["N", 0.3333, 0.1667, 0.0708], ["N", 0.5, 0.5, 0.0708], ["N", 0.6667, 0.8333, 0.0708], ["N", 0.5, 0.0, 0.0708], ["N", 0.6667, 0.3333, 0.0708], ["N", 0.8333, 0.6667, 0.0708], ["N", 0.8333, 0.1667, 0.0708], ["Ga", 0.0, 0.5, 0.1136], ["Ga", 0.1667, 0.8333, 0.1136], ["Ga", 0.0, 0.0, 0.1136], ["Ga", 0.1667, 0.3333, 0.1136], ["Ga", 0.3333, 0.6667, 0.1136], ["Ga", 0.3333, 0.1667, 0.1136], ["Ga", 0.5, 0.5, 0.1136], ["Ga", 0.6667, 0.8333, 0.1136], ["Ga", 0.5, 0.0, 0.1136], ["Ga", 0.6667, 0.3333, 0.1136], ["Ga", 0.8333, 0.6667, 0.1136], ["Ga", 0.8333, 0.1667, 0.1136], ["N", 0.1667, 0.6667, 0.1276], ["N", 0.3333, 1.0, 0.1276], ["N", 0.1667, 0.1667, 0.1276], ["N", 0.3333, 0.5, 0.1276], ["N", 0.5, 0.8333, 0.1276], ["N", 0.5, 0.3333, 0.1276], ["N", 0.6667, 0.6667, 0.1276], ["N", 0.8333, 1.0, 0.1276], ["N", 0.6667, 0.1667, 0.1276], ["N", 0.8333, 0.5, 0.1276], ["N", 0.0, 0.8333, 0.1276], ["N", 1.0, 0.3333, 0.1276], ["Ga", 0.1667, 0.6667, 0.1704], ["Ga", 0.3333, 1.0, 0.1704], ["Ga", 0.1667, 0.1667, 0.1704], ["Ga", 0.3333, 0.5, 0.1704], ["Ga", 0.5, 0.8333, 0.1704], ["Ga", 0.5, 0.3333, 0.1704], ["Ga", 0.6667, 0.6667, 0.1704], ["Ga", 0.8333, 1.0, 0.1704], ["Ga", 0.6667, 0.1667, 0.1704], ["Ga", 0.8333, 0.5, 0.1704], ["Ga", 0.0, 0.8333, 0.1704], ["Ga", 1.0, 0.3333, 0.1704], ["N", 0.0, 0.5, 0.1844], ["N", 0.1667, 0.8333, 0.1844], ["N", 0.0, 0.0, 0.1844], ["N", 0.1667, 0.3333, 0.1844], ["N", 0.3333, 0.6667, 0.1844], ["N", 0.3333, 0.1667, 0.1844], ["N", 0.5, 0.5, 0.1844], ["N", 0.6667, 0.8333, 0.1844], ["N", 0.5, 0.0, 0.1844], ["N", 0.6667, 0.3333, 0.1844], ["N", 0.8333, 0.6667, 0.1844], ["N", 0.8333, 0.1667, 0.1844], ["Ga", 0.0, 0.5, 0.2273], ["Ga", 0.1667, 0.8333, 0.2273], ["Ga", 0.0, 0.0, 0.2273], ["Ga", 0.1667, 0.3333, 0.2273], ["Ga", 0.3333, 0.6667, 0.2273], ["Ga", 0.3333, 0.1667, 0.2273], ["Ga", 0.5, 0.5, 0.2273], ["Ga", 0.6667, 0.8333, 0.2273], ["Ga", 0.5, 0.0, 0.2273], ["Ga", 0.6667, 0.3333, 0.2273], ["Ga", 0.8333, 0.6667, 0.2273], ["Ga", 0.8333, 0.1667, 0.2273], ["N", 0.1667, 0.6667, 0.2413], ["N", 0.3333, 1.0, 0.2413], ["N", 0.1667, 0.1667, 0.2413], ["N", 0.3333, 0.5, 0.2413], ["N", 0.5, 0.8333, 0.2413], ["N", 0.5, 0.3333, 0.2413], ["N", 0.6667, 0.6667, 0.2413], ["N", 0.8333, 1.0, 0.2413], ["N", 0.6667, 0.1667, 0.2413], ["N", 0.8333, 0.5, 0.2413], ["N", 0.0, 0.8333, 0.2413], ["N", 1.0, 0.3333, 0.2413], ["H", 0.3333, 1.0, 0.2636], ["H", 0.1667, 0.1667, 0.2636], ["H", 0.3333, 0.5, 0.2636], ["H", 0.5, 0.8333, 0.2636], ["H", 0.6667, 0.6667, 0.2636], ["H", 0.6667, 0.1667, 0.2636], ["H", 0.8333, 0.5, 0.2636], ["H", 0.0, 0.8333, 0.2636], ["H", 1.0, 0.3333, 0.2636], ["O", 0.1983, 0.2276, 0.9146], ["O", 0.3766, 0.4641, 0.7679], ["O", 0.8427, 0.8115, 0.7984], ["O", 0.2495, 0.167, 0.6993], ["Si", 0.5386, 0.5246, 0.7751], ["O", 0.8081, 0.1296, 0.6576], ["Si", 0.8583, 0.6804, 0.8159], ["O", 0.6779, 0.7482, 0.8564], ["O", 0.722, 0.3274, 0.8161], ["O", 0.6564, 0.9286, 0.8833], ["Si", 0.9915, 0.9619, 0.7843], ["O", 0.3249, 0.6647, 0.779], ["Si", 0.3655, 0.9931, 0.666], ["O", 0.0377, 0.1925, 0.6901], ["O", 0.6585, 0.3256, 0.9577], ["O", 0.7296, 0.5332, 0.9195], ["O", 0.6968, 0.8403, 0.6537], ["O", 0.8457, 0.7782, 0.8903], ["Si", 0.0167, 0.5865, 0.9354], ["Si", 0.0752, 0.737, 0.7275], ["O", 0.0006, 0.7231, 0.9237], ["O", 0.4541, 0.9746, 0.8757], ["O", 0.4991, 0.3541, 0.6779], ["O", 0.7037, 0.1918, 0.705], ["O", 0.698, 0.9027, 0.9627], ["Si", 0.257, 0.4962, 0.7787], ["O", 0.827, 0.2199, 0.9626], ["O", 0.545, 0.0565, 0.9577], ["Si", 0.3156, 0.6317, 0.9288], ["O", 0.7365, 0.5598, 0.8361], ["Si", 0.4393, 0.0939, 0.7669], ["O", 0.311, 0.1903, 0.9618], ["Si", 0.103, 0.3562, 0.6836], ["O", 0.7196, 0.6733, 0.6945], ["O", 0.875, 0.2071, 0.8255], ["Si", 0.3705, 0.1684, 0.8292], ["O", 0.3786, 0.924, 0.7644], ["O", 0.5922, 0.2012, 0.7535], ["O", 0.4187, 0.7513, 0.9069], ["O", 0.9831, 0.0332, 0.9628], ["O", 0.1405, 0.6866, 0.7018], ["Si", 0.4928, 0.851, 0.8785], ["O", 0.9867, 0.4722, 0.8068], ["O", 0.9732, 0.0047, 0.6523], ["O", 0.1388, 0.9039, 0.725], ["O", 0.2821, 0.2462, 0.8232], ["O", 0.347, 0.1245, 0.6513], ["Si", 0.3711, 0.595, 0.677], ["O", 0.9018, 0.1701, 0.7433], ["Si", 0.3134, 0.1917, 0.9268], ["Si", 0.7142, 0.3063, 0.7304], ["Si", 0.3063, 0.9694, 0.8791], ["N", 0.5254, 0.0227, 0.6558], ["O", 0.9721, 0.9811, 0.7506], ["Si", 0.5335, 0.6741, 0.8396], ["O", 0.51, 0.2849, 0.847], ["O", 0.711, 0.9403, 0.8155], ["Si", 0.8654, 0.0589, 0.8269], ["N", 0.2595, 0.0113, 0.8469], ["Si", 0.8394, 0.0024, 0.7384], ["O", 0.5585, 0.498, 0.962], ["O", 0.2014, 0.8112, 0.8921], ["Si", 0.6233, 0.7177, 0.677], ["O", 0.2504, 0.4796, 0.9143], ["Si", 0.9045, 0.0618, 0.6748], ["Si", 0.1781, 0.8691, 0.9241], ["Si", 0.2819, 0.3826, 0.8358], ["O", 0.4386, 0.5074, 0.8447], ["O", 0.3791, 0.6418, 0.9609], ["Si", 0.5987, 0.4178, 0.9386], ["N", 0.2895, 0.6546, 0.6562], ["Si", 0.6309, 0.3988, 0.8248], ["O", 0.9356, 0.4666, 0.9132], ["Si", 0.6764, 0.1509, 0.6705], ["Si", 0.8695, 0.3477, 0.8274], ["Si", 0.8377, 0.6989, 0.9191], ["Si", 0.9572, 0.5325, 0.7755], ["Si", 0.6864, 0.1898, 0.9458], ["O", 0.2354, 0.8, 0.8119], ["N", 0.6573, 0.5987, 0.7516], ["O", 0.2885, 0.3149, 0.6465], ["O", 0.7239, 0.2176, 0.9111], ["Si", 0.8761, 0.3219, 0.8957], ["O", 0.2179, 0.4407, 0.812], ["O", 0.7173, 0.5355, 0.648], ["N", 0.1056, 0.6796, 0.7606], ["N", 0.2176, 0.8548, 0.6541], ["O", 0.1226, 0.9451, 0.7935], ["O", 0.9116, 0.6794, 0.7273], ["Si", 0.6929, 0.8352, 0.7886], ["O", 0.2672, 0.4518, 0.6943], ["O", 0.4942, 0.5837, 0.6558], ["O", 0.4982, 0.7102, 0.6977], ["O", 0.9865, 0.0785, 0.8041], ["O", 0.8481, 0.9713, 0.913], ["O", 0.1809, 0.6511, 0.9356], ["O", 0.8733, 0.3716, 0.8627], ["O", 0.9998, 0.7668, 0.835], ["O", 0.0825, 0.3743, 0.6498], ["O", 0.8952, 0.0069, 0.8575], ["O", 0.0136, 0.3939, 0.7063], ["Si", 0.2648, 0.7714, 0.7781], ["O", 0.1855, 0.3398, 0.8644], ["Si", 0.7824, 0.8873, 0.8802], ["O", 0.953, 0.5588, 0.9673], ["Si", 0.3388, 0.2481, 0.6706], ["N", 0.7128, 0.4358, 0.7096], ["O", 0.8174, 0.9706, 0.703], ["O", 0.5701, 0.6774, 0.8023], ["O", 0.1963, 0.8738, 0.9587], ["O", 0.4459, 0.7503, 0.8493], ["Si", 0.1552, 0.8796, 0.8227], ["Si", 0.1591, 0.6889, 0.6663], ["Si", 0.8382, 0.9299, 0.9462], ["O", 0.5484, 0.4167, 0.7976], ["O", 0.1213, 0.4133, 0.7587], ["O", 0.9889, 0.2726, 0.9016], ["O", 0.4737, 0.312, 0.9175], ["O", 0.8658, 0.5995, 0.7878], ["N", 0.2749, 0.0365, 0.911], ["N", 0.8681, 0.3928, 0.7518], ["Si", 0.7444, 0.5982, 0.7231], ["O", 0.8241, 0.7683, 0.9496], ["O", 0.6952, 0.3012, 0.6559], ["Si", 0.2683, 0.0554, 0.7187], ["O", 0.3797, 0.0276, 0.7008], ["Si", 0.979, 0.3363, 0.7397], ["N", 0.6988, 0.8969, 0.7569], ["Si", 0.6656, 0.4202, 0.6737], ["Si", 0.1547, 0.3291, 0.8987], ["O", 0.4279, 0.1255, 0.801], ["O", 0.3334, 0.1296, 0.7495], ["O", 0.0107, 0.5859, 0.6505]]}, "definitions": "The barrier for holes is the channel's valence edge less the insulator's, and that for electrons is the insulator's conduction edge less the channel's. By our own rule, the glass's valence edge passes over one filled level for every 20 anions, which in oxides usually puts it 0.2 to 0.7 eV under the highest, and with nitrogen can put it further. Its conduction edge passes over up to as many empty levels that are spread over fewer than ten atoms.", "run_times": ["r²SCAN and HSE06 on the channel's crystal (4 atoms): 11 s on 16 vCPUs (Intel Xeon).", "melt, quench and vibrations of the glass with PET-MAD, 6 runs (119 atoms): 1,652 to 2,579 s each on 4 vCPUs (AMD EPYC).", "r²SCAN relaxation of the glass in the DFT code, 6 runs (119 atoms): 101 to 241 s each on 16 vCPUs (AMD EPYC, Intel Xeon).", "levels of the glass in the DFT code, once with HSE06 and twice with dielectric-dependent PBE0, 6 runs (119 atoms): 208 to 285 s each on 16 vCPUs (AMD EPYC).", "melt and quench of the insulator on the channel with PET-MAD, 10 runs (301 atoms): 789 to 1,526 s each on 16 vCPUs (AMD EPYC, Intel Xeon).", "r²SCAN relaxation of the stack in the DFT code, 10 runs (391 atoms): 359 to 948 s each on 16 vCPUs (AMD EPYC, Intel Xeon)."]}